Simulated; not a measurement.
{"formula": "RhGeSbO6", "space_group": "P-31c", "property": "infrared spectrum", "method": {"name": "r²SCAN, from the harmonic vibrations at Γ and the Born charges", "program": "dft", "known_error": "In our tests of r²SCAN on 200 measured infrared and Raman lines of 41 crystals, half of the frequencies were within 1.6% and nine in ten within 7%, soft ones worst, but no intensity was compared with a measurement."}, "notes": ["By symmetry, the optical modes are 3A1g + 8Eg, seen in Raman spectra alone; 5A2u + 9Eu, seen in infrared spectra alone; and 4A1u + 5A2g, seen in neither.", "Only a few kinds of bond are examined in naming a mode's motion, so it may also stretch others.", "The lines are at their harmonic, transverse frequencies. Stability away from Γ wasn't calculated. Intensities are areas, averaged over directions and for a mole of the formula as it's written. A relative one has the largest as 100, and is null where symmetry forbids the line. Brackets give the direction of the field that is absorbed. Only the main shares of the kinetic energy are given.", "The values leave out spin–orbit coupling.", "The remaining notes are on the crystal's structure and ground state.", "In our tests on compounds of Rh, Ir, Pd, Pt or Au with oxygen or a halogen, the gap in r²SCAN was typically 30 to 50% narrower than HSE06's, which may itself be too wide."], "caution": "Some of these results are doubtful; see the notes after them.", "structure": {"cell": {"a": 5.024, "c": 8.596}, "sites": [["Rh", "2b", 0, 0, 0], ["Ge", "2c", "1/3", "2/3", 0.25], ["Sb", "2d", "2/3", "1/3", 0.25], ["O", "12i", 0.0133, 0.3553, 0.1297]], "relaxed_in": "r²SCAN", "starting_structure": "a calculated one from the Alexandria database"}, "values": {"infrared_active_lines": 14, "strongest_line_cm-1": 569, "its_intensity_km_per_mol": 2161, "total_intensity_km_per_mol": 7039, "highest_polar_longitudinal_frequency_cm-1": 730, "lines": [{"frequency_cm-1": 127, "symmetry": "A2g", "relative_intensity": null, "raman_active": false, "kinetic_energy": "Sb 67%, Ge 27%"}, {"frequency_cm-1": 140, "symmetry": "Eg", "relative_intensity": null, "raman_active": true, "kinetic_energy": "Sb 52%, Ge 28%, O 20%"}, {"frequency_cm-1": 157, "symmetry": "A2u (∥ c)", "relative_intensity": 0, "raman_active": false, "kinetic_energy": "Ge 47%, Sb 46%"}, {"frequency_cm-1": 191, "symmetry": "A2g", "relative_intensity": null, "raman_active": false, "kinetic_energy": "Ge 54%, O 27%, Sb 19%"}, {"frequency_cm-1": 196, "symmetry": "Eu (⊥ c)", "relative_intensity": 0, "raman_active": false, "kinetic_energy": "Rh 76%, O 23%"}, {"frequency_cm-1": 235, "symmetry": "A1u", "relative_intensity": null, "raman_active": false, "kinetic_energy": "Rh 96%"}, {"frequency_cm-1": 242, "symmetry": "A2u (∥ c)", "relative_intensity": 3, "raman_active": false, "kinetic_energy": "Rh 50%, O 47%"}, {"frequency_cm-1": 258, "symmetry": "Eu (⊥ c)", "relative_intensity": 4, "raman_active": false, "kinetic_energy": "Rh 50%, Sb 33%"}, {"frequency_cm-1": 283, "symmetry": "Eu (⊥ c)", "relative_intensity": 0, "raman_active": false, "kinetic_energy": "O 55%, Ge 25%, Rh 19%"}, {"frequency_cm-1": 310, "symmetry": "Eg", "relative_intensity": null, "raman_active": true, "kinetic_energy": "O 50%, Ge 30%, Sb 20%"}, {"frequency_cm-1": 335, "symmetry": "A2u (∥ c)", "relative_intensity": 1, "raman_active": false, "kinetic_energy": "O 44%, Ge 24%, Rh 23%"}, {"frequency_cm-1": 355, "symmetry": "Eu (⊥ c)", "relative_intensity": 0, "raman_active": false, "kinetic_energy": "Ge 45%, Sb 26%, O 21%"}, {"frequency_cm-1": 370, "symmetry": "Eg", "relative_intensity": null, "raman_active": true, "kinetic_energy": "O 53%, Ge 33%"}, {"frequency_cm-1": 375, "symmetry": "Eu (⊥ c)", "relative_intensity": 36, "raman_active": false, "kinetic_energy": "O 88%"}, {"frequency_cm-1": 384, "symmetry": "Eg", "relative_intensity": null, "raman_active": true, "kinetic_energy": "O 91%"}, {"frequency_cm-1": 386, "symmetry": "A2g", "relative_intensity": null, "raman_active": false, "kinetic_energy": "O 90%"}, {"frequency_cm-1": 409, "symmetry": "A1u", "relative_intensity": null, "raman_active": false, "kinetic_energy": "O 99%"}, {"frequency_cm-1": 454, "symmetry": "A1g", "relative_intensity": null, "raman_active": true, "kinetic_energy": "O 100%"}, {"frequency_cm-1": 508, "symmetry": "A2u (∥ c)", "relative_intensity": 89, "raman_active": false, "kinetic_energy": "O 84%", "motion": "stretches Ge–O"}, {"frequency_cm-1": 518, "symmetry": "Eu (⊥ c)", "relative_intensity": 82, "raman_active": false, "kinetic_energy": "O 93%", "motion": "stretches Ge–O"}, {"frequency_cm-1": 533, "symmetry": "Eg", "relative_intensity": null, "raman_active": true, "kinetic_energy": "O 100%", "motion": "stretches Ge–O"}, {"frequency_cm-1": 569, "symmetry": "Eu (⊥ c)", "relative_intensity": 100, "raman_active": false, "kinetic_energy": "O 88%", "motion": "stretches Ge–O and Sb–O"}, {"frequency_cm-1": 570, "symmetry": "A2g", "relative_intensity": null, "raman_active": false, "kinetic_energy": "O 94%", "motion": "stretches Ge–O"}, {"frequency_cm-1": 570, "symmetry": "Eg", "relative_intensity": null, "raman_active": true, "kinetic_energy": "O 92%", "motion": "stretches Ge–O"}, {"frequency_cm-1": 606, "symmetry": "Eu (⊥ c)", "relative_intensity": 0, "raman_active": false, "kinetic_energy": "O 98%", "motion": "stretches Sb–O"}, {"frequency_cm-1": 629, "symmetry": "Eg", "relative_intensity": null, "raman_active": true, "kinetic_energy": "O 98%", "motion": "stretches Sb–O"}, {"frequency_cm-1": 631, "symmetry": "A2u (∥ c)", "relative_intensity": 5, "raman_active": false, "kinetic_energy": "O 95%", "motion": "stretches Sb–O"}, {"frequency_cm-1": 638, "symmetry": "A1g", "relative_intensity": null, "raman_active": true, "kinetic_energy": "O 100%", "motion": "stretches Ge–O and Sb–O"}, {"frequency_cm-1": 673, "symmetry": "A1u", "relative_intensity": null, "raman_active": false, "kinetic_energy": "O 99%", "motion": "stretches Ge–O"}, {"frequency_cm-1": 686, "symmetry": "A1u", "relative_intensity": null, "raman_active": false, "kinetic_energy": "O 98%", "motion": "stretches Sb–O"}, {"frequency_cm-1": 695, "symmetry": "A2g", "relative_intensity": null, "raman_active": false, "kinetic_energy": "O 84%", "motion": "stretches Sb–O"}, {"frequency_cm-1": 700, "symmetry": "A1g", "relative_intensity": null, "raman_active": true, "kinetic_energy": "O 100%"}, {"frequency_cm-1": 705, "symmetry": "Eu (⊥ c)", "relative_intensity": 5, "raman_active": false, "kinetic_energy": "O 97%", "motion": "stretches Sb–O"}, {"frequency_cm-1": 724, "symmetry": "Eg", "relative_intensity": null, "raman_active": true, "kinetic_energy": "O 96%", "motion": "stretches Sb–O"}]}, "ground_state": {"method": "r²SCAN", "program": "dft", "energy_above_hull_meV_per_atom": 93, "magnetic_order": "none"}, "notes_on_the_results": {"notes": ["The second strongest line, at 508 cm⁻¹, is 89% as strong as the strongest, so a small error could make them change places.", "The Born charges, as means over directions and each element's atoms, are 2.89 for Rh, 4.32 for Ge, 5.02 for Sb and −2.04 for O. A line's dipole needn't follow from the mean Born charges, since their principal values run from −3.22 to −1.05 for O."]}, "run_times": {"this_property": ["r²SCAN DFPT Γ-point phonons, permittivity and Born charges with their ground state (18 atoms, 144 k-points, further k-points of its own for the field's response): 80 s on 16 vCPUs (Intel Xeon)."]}}